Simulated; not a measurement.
{"formula": "CuAsO4", "space_group": "C2/m", "property": "point defect", "of": {"defect": "Cl on O's site", "site": ["O", "4i", 0.1514, 0, 0.586]}, "method": {"name": "DD-RSH-CAM supercell at one k-point, with the atoms held where r²SCAN+rVV10 left them after a search in PBEsol, and corrected for its size", "program": "VASP 6.6.1, with our DFT code for the band gap and the permittivities, and pydefect 0.10.1 for the correction", "known_error": "Seventeen donors' levels were 0.19 eV from measured ones on average, but the six deeper than 0.1 eV were 0.4 off and the worst 1.7."}, "notes": ["The remaining notes are on the crystal's structure and ground state.", "In our tests on oxides and fluorides of Cu or Ag that is beyond divalent, the gap in r²SCAN+rVV10 was typically 45 to 65% narrower than HSE06's, which may itself be too wide."], "caution": "Some of these results are doubtful; see the notes after them.", "values": {"host_band_gap_eV": 3.26, "stable_charges": null, "transition_levels": null}, "structure": {"cell": {"a": 9.242, "b": 2.711, "c": 5.917, "beta": 122.2}, "sites": [["Cu", "2a", 0, 0, 0], ["As", "2d", 0, 0.5, 0.5], ["O", "4i", 0.1514, 0, 0.586], ["O", "4i", 0.4394, 0, 0.1384]], "relaxed_in": "r²SCAN+rVV10", "starting_structure": "a calculated one from the Alexandria database"}, "ground_state": {"method": "r²SCAN+rVV10", "program": "our DFT code", "energy_above_hull_meV_per_atom": 95, "magnetic_order": "none"}, "notes_on_the_results": {"notes": ["Charges from +1 to −1 were calculated, in a supercell of 72 atoms whose images lie 9.6 Å apart. There, at one mean-value k-point, away from Γ, VASP relaxed ten defect structures with PBEsol, and then, with r²SCAN+rVV10, the best at each charge that the defect held. A relaxation stops, often at its first step in the second functional, once it is predicted to gain under 4 meV more in the first or 8 meV in the second, and that gain is counted. One that runs out of steps may have up to 50 meV left. The size correction (after Kumagai and Oba) uses a static permittivity of 4.5 to 18.0 by axis. Of two sites it is on the one that is lowest at a charge of +1, by 0.26 eV in PBEsol. Its other charges were started only there, and on another site its levels may differ.", "VASP then ran DD-RSH-CAM on three of the defect's structures and on the perfect cell, with the atoms held. Those are the states that were stable in r²SCAN or might become so, and the hybrid hasn't tested any other charge. The valence-band top is the perfect cell's highest level, moved by r²SCAN's step from its k-point to the true top, and the gap of 3.3 eV is DD-RSH-CAM's by our DFT code. DD-RSH-CAM's share of exact exchange falls from 100% at short range to 14% at long range, which is the inverse of the crystal's electronic permittivity, and is half way between at 0.3 Å. In our tests DD-RSH-CAM gives Cu₂O its measured gap, but makes those of CuCl, CuBr and CuI 0.5 to 0.8 eV too wide.", "The defect seems to be neutral at every Fermi level, with no level found in the gap. No positive state was found to be stable in the gap (though the crossing (+1/0) lies only 0.45 eV inside the valence band). No negative state was found to be stable in the gap (but no starting structure put a second electron into the first one's distortion).", "Counting from the valence-band top, the study from r²SCAN+rVV10's energies, in HSE06's gap of 2.1 eV, has (+1/0) at 1.50 eV. That puts (+1/0) 0.65 eV below HSE06's conduction-band bottom. That study's energy at a charge of 0 isn't plain r²SCAN's, whose self-interaction tends to spread a carrier. The trapped electron's energy is taken from its orbital, as calculated in the same structure without that carrier. Not all of that study's levels are settled.", "At a charge of 0, with one unpaired electron, it has 2 As at 2.30 Å and 6 O at 2.66 to 2.78 Å, where O had 2 As at 1.82 Å and 6 O at 2.58 to 2.86 Å, and lies 0.4 Å off the site.", "At a charge of 0, DD-RSH-CAM leaves a force of 1.7 eV/Å, net of any in the perfect cell, on an atom, so that state might gain up to some tenths of an eV by relaxing. With self-interaction taken out, the study in r²SCAN traps an electron 0.65 eV from the conduction-band bottom, at a charge of 0. Methods can differ by half an eV or more on such a carrier, even on one structure.", "At a charge of 0 the host's own atoms have taken moments in the hybrid, which the runs without spin lack. That can make it far too stable, so these levels and energies can't be trusted. At a charge of −1 the extra electrons spread widely from each of the search's usual starting structures that settled in PBEsol, whose conduction band lies too low. A DX centre isn't ruled out.", "In our runs such a defect very seldom keeps an odd electron at every Fermi level, so another stable charge and its level may well have been missed. Only the nearest neighbours are listed, so longer bonds may be left out.", "The remaining notes are on the crystal's structure and ground state.", "Another structure of this formula, one built by analogy with a form of AuAsO₄, in space group C2/c, lies 16 meV per atom below the crystal."]}, "run_times": {"this_property": ["Our DFT code, r²SCAN DFPT permittivity and Born charges with their ground state (6 atoms, 400 k-points, further k-points of its own for the field's response): 12 s on 16 vCPUs (AMD EPYC).", "Our DFT code, RPA@r²SCAN dielectric matrix at one q-point with its ground state (6 atoms, 9 k-points, 563 empty bands, 150 eV screening cutoff): 11 s on 4 vCPUs (Intel Xeon).", "Our DFT code, DD-RSH-CAM single point (6 atoms, 240 k-points): 47 s on 16 vCPUs (Intel Xeon).", "Our DFT code, DD-RSH-CAM's screened stand-in single point with band energies, 2 runs (6 atoms, 240 k-points): 40 s (bands at 1 k-point) and 57 s (bands at 5 k-points) on 16 vCPUs.", "Our DFT code, r²SCAN single point, 2 runs (6 atoms): 6 s (144 k-points) and 8 s (675 k-points) on 4 vCPUs (AMD EPYC).", "Our DFT code, r²SCAN single point with band energies, 3 runs (6 atoms, 400 k-points): from 7 s (bands at 33 k-points) to 16 s (bands at 498 k-points) on 4 vCPUs (AMD EPYC), summing to 31 s.", "Our DFT code, HSE06 single point with band energies (6 atoms, 240 k-points, bands at 5 k-points): 69 s on 16 vCPUs (AMD EPYC).", "Our DFT code, r²SCAN single point with band energies (6 atoms, 288 k-points, bands at 4 k-points): 8 s on 4 vCPUs (AMD EPYC).", "Our DFT code, r²SCAN DFPT Γ-point phonons, permittivity and Born charges with their ground state (6 atoms, 400 k-points, further k-points of its own for the field's response): 18 s on 16 vCPUs (AMD EPYC).", "pydefect, finite-size charge corrections, 20 runs: 2 to 4 s each on 4 vCPUs (AMD EPYC), summing to 59 s.", "Its runs, timed or not, include those on the perfect crystal, and the semilocal search for the defect's structures."]}}